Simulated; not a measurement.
{"formula": "Ba2BiNbO6", "space_group": "R-3", "property": "spin–orbit splittings at the band edges", "method": {"name": "r²SCAN with spin–orbit coupling", "program": "dft", "known_error": "In our tests on 11 semiconductors with no atom heavier than tellurium, r²SCAN's split-off energies were typically 5% under the measured ones (in Carrier and Wei, arXiv:cond-mat/0403409), while its gaps are usually too narrow, and its spin splittings have had only one test against measurement (Sakano et al., arXiv:1205.3005)."}, "notes": ["The bands, and so the gap, were made self-consistent with spin–orbit coupling, with no atom moved.", "The crystal has an inversion, which with time reversal keeps every level twofold, so no band's spins are split.", "Coordinates of k are in the reciprocal axes of the conventional cell.", "The remaining notes are on the crystal's structure and ground state.", "With spin–orbit coupling a gap in r²SCAN is usually too narrow, so it needn't be nearer the real one than the gap without."], "structure": {"cell": {"a": 6.095, "c": 14.709}, "sites": [["Ba", "6c", 0, 0, 0.2512], ["Bi", "3a", 0, 0, 0], ["Nb", "3b", 0, 0, 0.5], ["O", "18f", 0.0297, 0.4612, 0.2446]], "relaxed_in": "r²SCAN", "starting_structure": "a calculated one from the Materials Project"}, "values": {"r²SCAN_gap_without_the_coupling_eV": 2.43, "r²SCAN_gap_with_the_coupling_eV": 2.08, "valence_top_at": "zone-boundary point k = (0, 0, 1.5)", "conduction_bottom_at": "zone-boundary point k = (0.5, 0, 0.5)", "valence_spin_splitting_meV": 0, "valence_spin_splitting_coefficient_α_eV_Å": 0, "conduction_spin_splitting_meV": 0, "conduction_spin_splitting_coefficient_α_eV_Å": 0}, "measured": ["Measured on Ba2BiNbO6 (double perovskite, R-3): band gap 2.8 eV (film, 300 K, UV-vis-NIR absorption)."], "ground_state": {"method": "r²SCAN", "program": "dft", "energy_above_hull_meV_per_atom": 22, "magnetic_order": "none"}, "notes_on_the_results": {"notes": ["Without the coupling, the conduction edge at the zone-boundary point k = (0.5, 0, 0.5) has three levels within 757 meV. With it, the second pair of levels there lies 696 meV higher than the first, and the third 1.07 eV higher. The closest fit to one threefold level has a split-off energy of 700 meV. That doesn't count as a value, since levels so far apart may be unrelated, and fit by chance.", "Without the coupling, the valence edge isn't a threefold level that lies clear of the other bands, so it gets no split-off energy.", "The remaining notes are on the crystal's structure and ground state.", "Without spin–orbit coupling, a wide gap in r²SCAN of an oxide of Bi is typically within about 10% of the measured edge of absorption."]}, "run_times": {"this_property": ["r²SCAN+SOC single point with band energies (10 atoms, 4×4×4 k-mesh, with a search for the band edges over many further k-points): 8 s on 16 vCPUs (AMD EPYC)."]}}